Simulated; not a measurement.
{"material": "amorphous SiO₂/largely crystalline HfO₂ with an oxide layer of 50% Ba and 50% Th", "family": "dipole layers between amorphous silica and largely crystalline hafnia", "design": {"dopant": "Ba", "codopant": "Th", "share": 50}, "added_cations_1e14_per_cm2": {"Ba": 3.63, "Th": 3.63}, "method": "Learned potentials made this structure. NEP89 quenched the two films, and PET-MAD relaxed them, and then, with every mass set to 25 u, melted the middle of the stack at 5000 K, held it at 3200 K for 4.5 ps, cooled it to 1400 K in 9 ps and then to 100 K, and relaxed it. r²SCAN at 500 eV (PAW, Γ point, dipole correction) then relaxed it for up to 12 steps, towards 0.12 eV/Å. Atoms tagged 0 stayed where the potentials put them, and those tagged 2 moved as one body. The undoped stacks' and crystalline oxides' values were calculated beforehand in the DFT code, with the same PAW files. A threshold shift is the vacuum step of a blank, which is the same stack with a layer of HfO₂, less this stack's.", "check_against_measurements": "This method missed its check: for six elements, differences between mean shifts were 0.32 V off, where 0.25 was allowed and predicting no change gives 0.44. That supports a large change's direction, and not its size. The other quantities are unchecked. No measured shift was compared for Ba. No measured shift was compared for Th.", "limits": "There is no silicon channel, gate metal or fixed charge, and the layer was put at the interface by hand. The potentials have no explicit long-range electrostatics. PET-MAD's energies favour large dipoles more than r²SCAN's do, so it probably exaggerates differences between layers. The slab's free faces can set its gap. The melt's height is fixed by an assumed volume for each oxide, which the added thickness mostly repeats.", "note": "This is one small glass. Its step scatters from glass to glass by 0.6 to 1.2 V, depending on the layer, so only the mean of many is a prediction. A state's shares are as the DFT code divides it among the atoms, and another division would give other shares.", "zero_of_the_shifts": "The blank only adds HfO₂ to HfO₂, which should shift nothing, yet its vacuum step lies 0.26 ± 0.05 V from that of the stack with no layer, for an unknown cause. So the zero of these shifts is unsure by about that much, and those from the blank were mostly more negative than the measured ones.", "threshold_shift_of_all_cells_V": {"mean": -1.018, "standard_error": 0.074, "cells": 128, "mean_from_the_stack_with_no_layer": -0.753}, "r2SCAN": {"vacuum_step_hafnia_less_silica_eV": -0.979, "slab_gap_eV": 4.286, "highest_filled_state_shares": {"O": 0.93, "Si": 0.01, "Hf": 0.02, "Th": 0.03, "Ba": 0.0}, "lowest_empty_state_shares": {"O": 0.43, "Si": 0.0, "Hf": 0.55, "Th": 0.01, "Ba": 0.01}, "threshold_shift_V": 0.003, "largest_force_left_eV_per_angstrom": 0.087, "dopants": {"Ba": {"effective_coordination_number": 6.09, "oxygen_bond_angstrom": 2.752, "share_of_its_oxygens_on_Si": 0.33, "share_of_its_oxygens_on_Hf": 0.67}, "Th": {"effective_coordination_number": 5.8, "oxygen_bond_angstrom": 2.36, "share_of_its_oxygens_on_Si": 0.26, "share_of_its_oxygens_on_Hf": 0.78}}, "Si_O_Si_bridges": 45, "oxygens_on_one_Si": 7, "O_O_bonds": 0}, "structure_from_the_learned_potentials": {"cell_angstrom": [10.5, 10.5, 30.0], "elements": "O O O O O O Si O Si Si Si O O O O O Si Si Si O O O O O O Si Si Si O O O Si O O O O Si O O O O Si O O O O Si Si O O Si Si O O Si O O O O O Si Si Si Si O O O Si O O O Si O O Hf O O Hf O Hf O O O Hf O Hf O O O O Hf O Hf Hf Hf Hf O O O O O O Hf O O O Hf O Hf O O O O Hf O O Hf Hf O O O Hf O O Hf O Hf O O O Hf Hf O O O Hf Hf O O O O Hf O O O O O Th O Ba Ba Ba Th O O Ba O O Th O O Th O O", "tags": "10111001101101000101001001100010000101111001000010001111001111100101010121112212222122111221211121121122211112112222121221122112211122122111222111111111111111111111", "positions_angstrom": [[7.787, 2.436, 10.202], [5.072, 6.774, 6.635], [3.436, 6.882, 10.753], [8.618, 5.361, 12.446], [2.098, 8.551, 11.807], [7.881, 7.636, 6.298], [1.552, 8.604, 6.64], [6.299, 8.698, 10.991], [4.161, 5.678, 9.962], [4.148, 9.952, 6.473], [7.377, 9.937, 11.303], [3.819, 4.316, 10.836], [2.979, 3.093, 6.542], [2.166, 2.974, 12.571], [3.766, 5.393, 8.365], [9.77, 1.144, 8.73], [4.413, 2.364, 6.774], [4.748, 5.732, 14.202], [8.202, 1.289, 9.133], [5.746, 6.091, 10.131], [1.189, 4.68, 8.124], [5.832, 3.13, 6.466], [1.522, 0.431, 12.493], [2.469, 7.542, 7.505], [9.342, 5.638, 5.577], [1.762, 6.942, 11.296], [1.939, 10.044, 11.181], [9.357, 4.074, 6.023], [6.7, 7.83, 8.49], [0.802, 9.751, 7.504], [1.248, 6.686, 9.767], [0.252, 5.694, 8.985], [4.373, 0.968, 5.926], [9.897, 6.681, 7.985], [2.63, 5.498, 6.042], [8.205, 7.096, 10.534], [3.447, 0.871, 8.927], [8.974, 1.94, 12.524], [0.712, 9.958, 10.147], [6.626, 0.805, 11.917], [0.073, 6.996, 11.919], [7.42, 2.819, 6.746], [1.883, 1.278, 8.744], [4.031, 4.392, 13.562], [0.444, 3.66, 5.936], [4.423, 2.023, 8.362], [1.805, 4.212, 6.667], [0.62, 0.262, 8.743], [8.439, 9.527, 12.421], [3.784, 10.035, 8.065], [9.432, 7.019, 6.444], [6.34, 7.835, 6.912], [3.785, 6.98, 14.239], [9.806, 5.08, 10.142], [6.71, 7.39, 10.027], [1.985, 5.568, 12.293], [8.34, 2.939, 5.337], [7.462, 1.465, 7.679], [6.106, 5.92, 13.271], [3.313, 0.225, 10.504], [3.032, 4.315, 12.273], [9.331, 6.192, 11.257], [7.333, 4.83, 13.281], [3.541, 6.37, 7.09], [8.438, 3.956, 7.422], [7.86, 10.354, 9.814], [2.795, 9.296, 5.768], [7.564, 2.205, 11.816], [5.598, 9.187, 6.348], [9.92, 9.328, 15.515], [0.24, 7.899, 5.901], [2.229, 1.604, 13.471], [7.847, 3.04, 22.644], [9.316, 6.588, 16.211], [2.93, 9.974, 20.515], [10.277, 1.24, 17.722], [7.846, 10.041, 22.645], [4.008, 1.286, 23.142], [3.101, 6.458, 18.973], [1.343, 6.535, 24.237], [7.891, 1.288, 24.602], [10.375, 6.537, 22.843], [10.374, 3.037, 22.845], [7.54, 3.452, 20.512], [2.638, 4.786, 24.613], [1.343, 3.035, 24.237], [6.204, 0.628, 17.471], [9.971, 3.549, 16.473], [8.167, 3.439, 18.683], [7.89, 4.787, 24.6], [6.598, 3.034, 24.231], [1.151, 9.247, 20.463], [9.26, 4.786, 23.129], [4.702, 6.484, 20.162], [3.786, 6.173, 17.105], [8.63, 2.263, 17.023], [0.197, 1.285, 24.657], [3.738, 1.613, 16.85], [6.421, 8.061, 20.265], [5.451, 1.284, 24.663], [7.088, 8.03, 16.83], [5.366, 9.942, 15.302], [1.344, 10.034, 24.237], [0.196, 4.787, 24.659], [2.597, 6.539, 22.655], [6.432, 5.113, 20.493], [5.548, 9.19, 17.095], [3.858, 8.118, 16.799], [9.152, 8.323, 17.136], [10.373, 10.035, 22.846], [0.351, 8.868, 18.073], [3.865, 1.318, 20.973], [5.121, 10.035, 22.85], [6.597, 6.534, 24.23], [2.638, 1.289, 24.614], [5.45, 8.284, 24.662], [4.921, 1.384, 18.838], [9.261, 1.286, 23.13], [6.697, 3.151, 16.631], [2.596, 3.04, 22.654], [7.848, 6.539, 22.644], [7.888, 6.696, 20.489], [3.784, 4.82, 21.047], [2.638, 8.288, 24.611], [4.01, 8.285, 23.14], [8.978, 8.348, 21.041], [7.598, 10.02, 20.503], [5.45, 4.785, 24.662], [7.89, 8.287, 24.599], [5.224, 5.403, 15.736], [10.468, 10.489, 19.37], [2.773, 3.137, 20.518], [0.196, 8.284, 24.659], [5.121, 3.035, 22.85], [8.692, 6.686, 18.701], [6.598, 10.034, 24.232], [9.261, 8.285, 23.129], [1.3, 3.862, 19.451], [5.494, 6.124, 18.26], [3.856, 8.212, 21.013], [5.122, 6.534, 22.848], [4.008, 4.785, 23.141], [2.596, 10.041, 22.655], [6.561, 1.418, 20.157], [4.23, 10.004, 18.844], [6.798, 3.428, 12.582], [3.913, 3.115, 18.914], [7.422, 5.443, 16.927], [9.194, 0.858, 20.831], [2.013, 9.878, 16.416], [0.834, 6.639, 20.075], [4.564, 8.992, 13.001], [5.494, 1.703, 15.424], [8.479, 9.8, 18.755], [7.883, 4.693, 14.764], [0.138, 5.294, 14.535], [1.182, 1.568, 14.72], [8.097, 1.234, 15.327], [9.578, 0.31, 13.932], [2.303, 4.871, 16.577], [3.718, 1.167, 13.862], [1.603, 2.933, 17.449], [1.806, 1.071, 19.412], [8.991, 4.821, 21.024]]}, "structure_after_r2SCAN": {"cell_angstrom": [10.5, 10.5, 30.0], "elements": "O O O O O O Si O Si Si Si O O O O O Si Si Si O O O O O O Si Si Si O O O Si O O O O Si O O O O Si O O O O Si Si O O Si Si O O Si O O O O O Si Si Si Si O O O Si O O O Si O O Hf O O Hf O Hf O O O Hf O Hf O O O O Hf O Hf Hf Hf Hf O O O O O O Hf O O O Hf O Hf O O O O Hf O O Hf Hf O O O Hf O O Hf O Hf O O O Hf Hf O O O Hf Hf O O O O Hf O O O O O Th O Ba Ba Ba Th O O Ba O O Th O O Th O O", "tags": "10111001101101000101001001100010000101111001000010001111001111100101010121112212222122111221211121121122211112112222121221122112211122122111222111111111111111111111", "positions_angstrom": [[7.774, 2.425, 10.198], [5.072, 6.774, 6.635], [3.444, 6.834, 10.743], [8.612, 5.277, 12.388], [2.092, 8.497, 11.778], [7.881, 7.636, 6.298], [1.552, 8.604, 6.64], [6.334, 8.657, 10.982], [4.185, 5.643, 9.955], [4.148, 9.952, 6.473], [7.416, 9.892, 11.282], [3.842, 4.259, 10.781], [2.979, 3.093, 6.542], [2.179, 2.89, 12.494], [3.766, 5.393, 8.365], [9.77, 1.144, 8.73], [4.413, 2.364, 6.774], [4.753, 5.642, 14.119], [8.202, 1.289, 9.133], [5.768, 6.057, 10.11], [1.189, 4.68, 8.124], [5.832, 3.13, 6.466], [1.538, 0.361, 12.484], [2.469, 7.542, 7.505], [9.342, 5.638, 5.577], [1.769, 6.885, 11.287], [1.947, 9.99, 11.16], [9.357, 4.074, 6.023], [6.7, 7.83, 8.49], [0.802, 9.751, 7.504], [1.243, 6.694, 9.752], [0.252, 5.694, 8.985], [4.373, 0.968, 5.926], [9.897, 6.681, 7.985], [2.63, 5.498, 6.042], [8.232, 7.053, 10.501], [3.447, 0.871, 8.927], [9.0, 1.899, 12.5], [0.712, 9.943, 10.135], [6.658, 0.746, 11.913], [0.085, 6.921, 11.916], [7.42, 2.819, 6.746], [1.883, 1.278, 8.744], [4.049, 4.294, 13.488], [0.444, 3.66, 5.936], [4.423, 2.023, 8.362], [1.805, 4.212, 6.667], [0.62, 0.262, 8.743], [8.507, 9.481, 12.363], [3.784, 10.035, 8.065], [9.432, 7.019, 6.444], [6.34, 7.835, 6.912], [3.781, 6.882, 14.102], [9.827, 5.038, 10.124], [6.733, 7.352, 10.017], [1.989, 5.48, 12.231], [8.34, 2.939, 5.337], [7.462, 1.465, 7.679], [6.117, 5.85, 13.201], [3.312, 0.197, 10.489], [3.044, 4.236, 12.21], [9.34, 6.14, 11.243], [7.331, 4.756, 13.228], [3.541, 6.37, 7.09], [8.438, 3.956, 7.422], [7.858, 10.343, 9.788], [2.795, 9.296, 5.768], [7.582, 2.148, 11.809], [5.598, 9.187, 6.348], [9.968, 9.222, 15.432], [0.24, 7.899, 5.901], [2.284, 1.54, 13.423], [7.922, 2.886, 22.54], [9.354, 6.437, 16.104], [3.007, 9.799, 20.405], [10.345, 1.062, 17.614], [7.921, 9.887, 22.541], [4.083, 1.133, 23.038], [3.163, 6.317, 18.914], [1.418, 6.382, 24.133], [7.965, 1.135, 24.498], [10.45, 6.384, 22.739], [10.449, 2.883, 22.741], [7.622, 3.318, 20.427], [2.712, 4.632, 24.509], [1.418, 2.882, 24.133], [6.288, 0.471, 17.38], [9.989, 3.364, 16.394], [8.254, 3.288, 18.613], [7.965, 4.634, 24.496], [6.672, 2.881, 24.127], [1.234, 9.053, 20.37], [9.335, 4.633, 23.025], [4.787, 6.341, 20.074], [3.816, 6.011, 17.055], [8.671, 2.079, 16.99], [0.272, 1.132, 24.553], [3.816, 1.453, 16.762], [6.504, 7.923, 20.154], [5.525, 1.131, 24.559], [7.14, 7.896, 16.733], [5.392, 9.816, 15.221], [1.418, 9.881, 24.133], [0.271, 4.633, 24.555], [2.671, 6.386, 22.552], [6.51, 4.968, 20.396], [5.593, 9.04, 17.008], [3.91, 7.944, 16.704], [9.201, 8.171, 17.027], [10.448, 9.882, 22.742], [0.423, 8.67, 17.965], [3.92, 1.161, 20.854], [5.196, 9.882, 22.746], [6.672, 6.381, 24.126], [2.712, 1.135, 24.51], [5.525, 8.131, 24.558], [4.985, 1.222, 18.738], [9.335, 1.132, 23.026], [6.75, 3.018, 16.601], [2.67, 2.887, 22.55], [7.922, 6.386, 22.54], [7.965, 6.562, 20.394], [3.869, 4.67, 20.949], [2.713, 8.134, 24.507], [4.084, 8.132, 23.036], [9.065, 8.192, 20.934], [7.673, 9.881, 20.394], [5.525, 4.632, 24.558], [7.964, 8.134, 24.495], [5.235, 5.291, 15.638], [10.559, 10.282, 19.268], [2.878, 3.005, 20.41], [0.271, 8.131, 24.555], [5.196, 2.882, 22.746], [8.74, 6.525, 18.593], [6.672, 9.881, 24.128], [9.336, 8.132, 23.025], [1.377, 3.653, 19.346], [5.545, 5.975, 18.168], [3.954, 8.068, 20.92], [5.196, 6.381, 22.744], [4.083, 4.632, 23.037], [2.67, 9.888, 22.551], [6.635, 1.258, 20.056], [4.33, 9.822, 18.738], [6.78, 3.348, 12.559], [4.008, 2.973, 18.813], [7.462, 5.291, 16.859], [9.288, 0.683, 20.725], [2.087, 9.71, 16.325], [0.878, 6.438, 19.962], [4.575, 8.907, 12.953], [5.589, 1.572, 15.345], [8.554, 9.643, 18.648], [7.896, 4.563, 14.693], [0.145, 5.075, 14.47], [1.269, 1.542, 14.699], [8.103, 1.112, 15.252], [9.643, 0.246, 13.896], [2.333, 4.711, 16.5], [3.778, 1.089, 13.753], [1.658, 2.741, 17.324], [1.902, 0.822, 19.233], [9.07, 4.678, 20.921]]}, "run_times": ["melt and quench of 2 cells with the learned potential PET-MAD, 64 runs (164 atoms): 2,105 to 6,146 s each on 4 vCPUs (AMD EPYC, Intel Xeon).", "r²SCAN relaxation, 128 runs (164 atoms): 163 to 2,644 s each on 16 vCPUs (AMD EPYC, Intel Xeon).", "HSE06 single point, 4 runs (164 atoms): 470 to 730 s each on 16 vCPUs (AMD EPYC, Intel Xeon)."]}